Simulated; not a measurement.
{"material": "In₂Se₃-tet on ZnPS₃", "family": "stacked monolayers of unlike semiconductors", "design": {"first": "ZnPS3", "second": "In2Se3-tet"}, "what": "The band offsets of one monolayer on another. The barrier for an electron is the second sheet's conduction edge less the first's, and for a hole the first's valence edge less the second's. Where a sheet's two faces are of different elements, the one named last faces the other sheet. A polar sheet's free structure may be given either way up. No sheet's stability was tested. Structures are Cartesian, in Å.", "method": "Each free sheet is relaxed in r²SCAN+rVV10 within its structure type, after a rough relaxation in PBEsol. Its band edges against the vacuum are HSE06's, with r²SCAN's shift by spin–orbit coupling. A slightly strained common cell, relaxed in r²SCAN+rVV10, adds the dipole that joining makes. It stands for a twisted or incommensurate stack, on which the spacing and binding depend. The sheets' mixing of states and screening of each other are left out, as are excitons, and an alloy is one ordered cell. All is in VASP, without spin polarisation.", "check_against_measurements": {"summary": "No barrier for electrons was scored against a measurement in this family. Five between dichalcogenides of Mo, W or Pt were missed by 0.07 eV on average (Baranowski 2017, Li 2021, Catanzaro 2023, Zhao 2024, Zhang 2025). The one that was found for another sheet, from MoS₂ into BN, is converted from two measurements for holes that disagree (Xing 2020, Huberich 2026), and the calculation is 1.3 eV under their mean. The barrier for holes failed its check, mostly through doubtful measurements that it missed by up to 2.8 eV, as from WSe₂ into SnS₂ (Zribi 2019). It was 0.4 to 0.5 eV too small into BN from three dichalcogenides (Ulstrup 2019, Sushko 2020, Magorrian 2022), and 0.4 too large from MoSe₂ into PbI₂ (Xiao 2020). From WS₂ into GaS it is 0.97 eV, against 0.58 for stoichiometric GaS and 0.92 for a sulphur-poor film (Lu 2021). The least change below is a guess from those misses. No binding energy was checked.", "properties": {"barrier for electrons": {"bar": "unchecked", "least_change_taken_as_resolved": "0.6 eV"}}, "failed": {"barrier for holes": "an error in a change of 1.12 eV, against a bar of 0.35 and 1.07 for predicting no change, mostly through three doubtful measurements among nine"}}, "first": {"name": "ZnPS3", "formula": "ZnPS3", "structure_type": "a honeycomb of cations around pairs of P, like FePS₃", "edges_against_the_facing_vacuum_eV": {"r2SCAN": {"valence": -6.322, "conduction": -3.535}, "HSE06": {"valence": -6.744, "conduction": -3.314}, "HSE06_with_spin_orbit_shift": {"valence": -6.748, "conduction": -3.318}}, "edges_in_this_cell's_zone": ["K", "Γ"], "gap_eV": 3.43, "least_direct_gap_eV": 3.683, "vacuum_rise_from_far_to_facing_side_eV": 0.0, "before_relaxing": {"symbols": ["Zn", "P", "S", "Zn", "P", "S", "S", "S", "S", "S"], "cell": [[6.01046, -0.0, 0.0], [-3.00523, 5.205211, 0.0], [0.0, 0.0, 17.233791]], "positions": [[-0.002636, 3.471663, 8.616895], [-0.002636, 0.001522, 7.511393], [1.977072, 0.001522, 7.0], [3.002595, 1.736592, 8.616895], [3.002595, 5.206733, 9.722397], [3.992448, 3.492256, 10.233791], [0.987218, 1.715998, 10.233791], [1.022887, 5.206733, 10.233791], [2.012741, 3.492256, 7.0], [-0.992489, 1.715998, 7.0]]}, "relaxed": {"symbols": ["Zn", "P", "S", "Zn", "P", "S", "S", "S", "S", "S"], "cell": [[5.941912, 0.0, 0.0], [-2.970956, 5.145847, 0.0], [0.0, 0.0, 17.199653]], "positions": [[-0.002606, 3.432069, 8.599826], [5.939306, 0.001505, 7.505527], [1.957733, 0.001505, 6.999999], [2.96835, 1.716787, 8.599826], [5.939306, 0.001505, 9.694125], [3.948519, 3.449649, 10.199653], [0.977563, 1.699208, 10.199653], [3.978968, 0.001505, 10.199653], [1.988181, 3.449649, 6.999999], [4.959137, 1.699208, 6.999999]]}}, "second": {"name": "In2Se3-tet", "formula": "In2Se3", "structure_type": "the polar α form, whose octahedral In is nearer the other sheet for oct, and whose tetrahedral In for tet", "edges_against_the_facing_vacuum_eV": {"r2SCAN": {"valence": -5.31, "conduction": -4.104}, "HSE06": {"valence": -5.556, "conduction": -3.999}, "HSE06_with_spin_orbit_shift": {"valence": -5.501, "conduction": -3.997}}, "edges_in_this_cell's_zone": ["Γ", "Γ"], "gap_eV": 1.504, "least_direct_gap_eV": 1.504, "vacuum_rise_from_far_to_facing_side_eV": -1.433, "before_relaxing": {"symbols": ["Se", "In", "Se", "In", "Se"], "cell": [[4.0348, 0.0, 0.0], [-2.0174, 3.494239, 0.0], [0.0, 0.0, 20.217328]], "positions": [[0.0, 0.0, 7.0], [0.0, 2.329493, 8.199109], [0.0, 2.329493, 10.819109], [2.0174, 1.164746, 12.018218], [0.0, 0.0, 13.217328]]}, "relaxed": {"symbols": ["Se", "In", "Se", "In", "Se"], "cell": [[4.032916, 0.0, 0.0], [-2.016458, 3.492607, 0.0], [0.0, 0.0, 20.744168]], "positions": [[0.0, 0.0, 7.0], [-0.0, 2.328405, 8.237844], [-0.0, 2.328405, 10.748834], [2.016458, 1.164202, 12.42927], [0.0, 0.0, 13.744168]]}}, "alignment": "type I, with both carriers lowest in In₂Se₃-tet", "barriers_from_first_into_second_eV": {"electron": -0.652, "hole": -1.274}, "stack": {"principal_strains": [[0.0091, 0.0091], [-0.0088, -0.0088]], "spacing_A": 3.535, "rigid_binding_meV_per_A2": 12.47, "rise_of_second_sheet_by_the_dipole_eV": 0.027, "before_relaxing": {"symbols": ["Zn", "P", "S", "Zn", "P", "S", "S", "S", "S", "S", "Zn", "P", "S", "Zn", "P", "S", "S", "S", "S", "S", "Zn", "P", "S", "Zn", "P", "S", "S", "S", "S", "S", "Zn", "P", "S", "Zn", "P", "S", "S", "S", "S", "S", "Se", "In", "Se", "In", "Se", "Se", "In", "Se", "In", "Se", "Se", "In", "Se", "In", "Se", "Se", "In", "Se", "In", "Se", "Se", "In", "Se", "In", "Se", "Se", "In", "Se", "In", "Se", "Se", "In", "Se", "In", "Se", "Se", "In", "Se", "In", "Se", "Se", "In", "Se", "In", "Se"], "cell": [[11.991767, 0.0, 0.0], [-5.995882, 10.385175, 0.0], [0.0, 0.0, 27.282822]], "positions": [[-0.002629, 3.463243, 8.599827], [5.993254, 0.001519, 7.505528], [1.975515, 0.001519, 7.0], [2.995312, 1.732381, 8.599827], [5.993254, 0.001519, 9.694126], [3.984384, 3.480983, 10.199654], [0.986443, 1.714642, 10.199654], [4.01511, 0.001519, 10.199654], [2.00624, 3.480983, 7.0], [5.004182, 1.714642, 7.0], [-3.000571, 8.655831, 8.599827], [2.995312, 5.194106, 7.505528], [-1.022426, 5.194106, 7.0], [-0.002629, 6.924969, 8.599827], [2.995312, 5.194106, 9.694126], [0.986443, 8.67357, 10.199654], [-2.011499, 6.90723, 10.199654], [1.017168, 5.194106, 10.199654], [-0.991701, 8.67357, 7.0], [2.006241, 6.90723, 7.0], [5.993254, 3.463243, 8.599827], [11.989137, 0.001519, 7.505528], [7.971399, 0.001519, 7.0], [8.991195, 1.732381, 8.599827], [11.989137, 0.001519, 9.694126], [9.980268, 3.480983, 10.199654], [6.982326, 1.714642, 10.199654], [10.010993, 0.001519, 10.199654], [8.002124, 3.480983, 7.0], [11.000065, 1.714642, 7.0], [2.995313, 8.655831, 8.599827], [8.991196, 5.194106, 7.505528], [4.973457, 5.194106, 7.0], [5.993254, 6.924969, 8.599827], [8.991196, 5.194106, 9.694126], [6.982326, 8.67357, 10.199654], [3.984385, 6.90723, 10.199654], [7.013052, 5.194106, 10.199654], [5.004182, 8.67357, 7.0], [8.002124, 6.90723, 7.0], [-3.687255, 7.09345, 13.538654], [-1.688627, 5.939542, 14.776498], [-1.688627, 5.939542, 17.287488], [8.304511, 4.785634, 18.967924], [-3.687255, 7.09345, 20.282822], [0.310001, 7.09345, 13.538654], [2.308629, 5.939542, 14.776498], [2.308629, 5.939542, 17.287488], [0.31, 4.785634, 18.967924], [0.310001, 7.09345, 20.282822], [4.307256, 7.09345, 13.538654], [6.305884, 5.939542, 14.776498], [6.305884, 5.939542, 17.287488], [4.307256, 4.785634, 18.967924], [4.307256, 7.09345, 20.282822], [-1.688627, 3.631725, 13.538654], [0.31, 2.477817, 14.776498], [0.31, 2.477817, 17.287488], [10.303139, 1.323909, 18.967924], [-1.688627, 3.631725, 20.282822], [2.308628, 3.631725, 13.538654], [4.307256, 2.477817, 14.776498], [4.307256, 2.477817, 17.287488], [2.308628, 1.323909, 18.967924], [2.308628, 3.631725, 20.282822], [6.305884, 3.631725, 13.538654], [8.304512, 2.477817, 14.776498], [8.304512, 2.477817, 17.287488], [6.305883, 1.323909, 18.967924], [6.305884, 3.631725, 20.282822], [0.31, 0.17, 13.538654], [-3.687254, 9.401267, 14.776498], [-3.687254, 9.401267, 17.287488], [6.305884, 8.247359, 18.967924], [0.31, 0.17, 20.282822], [4.307256, 0.17, 13.538654], [0.310001, 9.401267, 14.776498], [0.310001, 9.401267, 17.287488], [-1.688627, 8.247359, 18.967924], [4.307256, 0.17, 20.282822], [8.304511, 0.17, 13.538654], [4.307257, 9.401267, 14.776498], [4.307257, 9.401267, 17.287488], [2.308628, 8.247359, 18.967924], [8.304511, 0.17, 20.282822]]}, "relaxed": {"symbols": ["Zn", "P", "S", "Zn", "P", "S", "S", "S", "S", "S", "Zn", "P", "S", "Zn", "P", "S", "S", "S", "S", "S", "Zn", "P", "S", "Zn", "P", "S", "S", "S", "S", "S", "Zn", "P", "S", "Zn", "P", "S", "S", "S", "S", "S", "Se", "In", "Se", "In", "Se", "Se", "In", "Se", "In", "Se", "Se", "In", "Se", "In", "Se", "Se", "In", "Se", "In", "Se", "Se", "In", "Se", "In", "Se", "Se", "In", "Se", "In", "Se", "Se", "In", "Se", "In", "Se", "Se", "In", "Se", "In", "Se", "Se", "In", "Se", "In", "Se"], "cell": [[11.991767, 0.0, 0.0], [-5.995882, 10.385175, 0.0], [0.0, 0.0, 27.500358]], "positions": [[-0.000761, 3.461738, 8.583996], [5.994061, 0.001747, 7.498742], [1.962315, 0.001819, 7.000158], [2.99659, 1.731371, 8.583696], [5.992148, 0.002466, 9.685287], [3.984462, 3.492263, 10.18756], [0.981309, 1.709969, 10.187628], [4.016243, -0.001807, 10.158201], [2.010955, 3.489227, 7.000639], [5.012288, 1.70527, 7.00004], [-2.998955, 8.655528, 8.583661], [2.993971, 5.192391, 7.498739], [-1.034999, 5.195365, 7.0], [-0.001282, 6.923616, 8.586168], [2.993075, 5.191118, 9.68499], [0.978984, 8.686851, 10.191424], [-2.010171, 6.893445, 10.18905], [1.028173, 5.194485, 10.190719], [-0.983067, 8.682459, 7.000266], [2.0102, 6.895601, 7.001137], [5.993992, 3.462181, 8.586069], [11.989238, 0.002043, 7.502974], [7.961966, 0.002185, 7.002997], [8.992753, 1.731989, 8.583727], [11.990655, 0.002196, 9.69198], [9.970234, 3.483825, 10.16153], [6.970498, 1.706029, 10.192411], [10.024248, 0.00108, 10.193089], [8.005099, 3.49303, 7.000593], [11.006045, 1.70373, 7.001779], [2.99679, 8.654983, 8.583544], [8.990267, 5.195391, 7.498389], [4.961096, 5.193365, 7.000721], [5.995386, 6.924475, 8.584035], [8.989992, 5.196127, 9.684602], [6.977012, 8.682114, 10.191974], [3.974932, 6.900311, 10.164883], [7.025384, 5.196747, 10.190238], [5.010267, 8.684259, 7.002692], [8.007939, 6.899533, 7.001736], [-3.688387, 7.091584, 13.711918], [-1.688113, 5.941918, 14.977324], [-1.689179, 5.94113, 17.485088], [8.303501, 4.786718, 19.170035], [-3.686836, 7.094759, 20.499126], [0.308572, 7.093043, 13.711665], [2.304818, 5.93856, 14.975129], [2.307565, 5.939441, 17.483831], [0.311498, 4.787486, 19.169793], [0.31039, 7.09425, 20.499372], [4.310211, 7.095884, 13.731726], [6.308976, 5.9374, 14.976126], [6.306848, 5.938677, 17.484458], [4.306926, 4.785728, 19.166952], [4.307301, 7.094012, 20.500196], [-1.68646, 3.632892, 13.730276], [0.311957, 2.477282, 14.97635], [0.310559, 2.475093, 17.483892], [10.303309, 1.320423, 19.169482], [-1.688271, 3.631196, 20.497666], [2.307615, 3.630675, 13.713005], [4.308913, 2.480797, 14.976451], [4.306829, 2.478815, 17.484668], [2.308334, 1.323413, 19.170202], [2.308925, 3.632086, 20.499162], [6.304789, 3.631507, 13.711369], [8.300681, 2.476759, 14.974801], [8.30443, 2.476097, 17.482907], [6.305615, 1.323484, 19.168595], [6.305216, 3.631435, 20.498373], [0.309812, 0.169554, 13.714951], [-3.688418, 9.398153, 14.974366], [-3.68893, 9.400804, 17.482282], [6.304726, 8.247951, 19.171152], [0.309225, 0.169296, 20.499989], [4.311301, 0.17156, 13.730964], [0.313645, 9.398788, 14.977508], [0.310693, 9.400025, 17.484952], [-1.687874, 8.248258, 19.167967], [4.307081, 0.169434, 20.499247], [8.302127, 0.169677, 13.712278], [4.30649, 9.407348, 14.974958], [4.307625, 9.404157, 17.482262], [2.310543, 8.248801, 19.171507], [8.30512, 0.17019, 20.500358]]}}, "run_times": ["r²SCAN+rVV10 relaxation of a free sheet in VASP, on 6×6 k-points (10 atoms): 965 s on 16 vCPUs (AMD EPYC).", "r²SCAN and HSE06 bands of a free sheet in VASP, on 6×6 k-points (10 atoms): 198 s on 60 vCPUs (AMD EPYC).", "r²SCAN bands of a free sheet with spin–orbit coupling in VASP, on 6×6 k-points (10 atoms): 126 s on 60 vCPUs (Intel Xeon).", "r²SCAN+rVV10 relaxation of a free sheet in VASP, on 8×8 k-points (5 atoms): 721 s on 16 vCPUs (AMD EPYC).", "r²SCAN and HSE06 bands of a free sheet in VASP, on 12×12 k-points (5 atoms): 525 s on 16 vCPUs (Intel Xeon).", "r²SCAN bands of a free sheet with spin–orbit coupling in VASP, on 24×24 k-points (5 atoms): 746 s on 16 vCPUs (AMD EPYC).", "r²SCAN+rVV10 search for the stack's spacing in VASP, on 2×2 k-points (85 atoms): 1,913 s on 60 vCPUs (Intel Xeon).", "r²SCAN+rVV10 relaxation of the stack in VASP, on 2×2 k-points (85 atoms): 1,600 s on 60 vCPUs (Intel Xeon).", "r²SCAN+rVV10 energy and dipole of the stack in VASP, on 2×2 k-points (85 atoms): 900 s on 60 vCPUs (Intel Xeon).", "r²SCAN+rVV10 energy and dipole of the stack's lower sheet in VASP, on 2×2 k-points (40 atoms): 273 s on 60 vCPUs (AMD EPYC).", "r²SCAN+rVV10 energy and dipole of the stack's upper sheet in VASP, on 2×2 k-points (45 atoms): 408 s on 60 vCPUs (Intel Xeon)."]}